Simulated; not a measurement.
{"property": "migration barrier of a dopant or an impurity", "host": "BAs", "host_structure": "zinc-blende", "guest": "F", "defect": "interstitial F", "charge": 1, "unpaired_electrons": 0, "choice_of_charge": "A rough first look in r²SCAN tried the charges +1 and −1. This one was taken as the lowest of those over part of the gap. It needn't be the stable one at a given Fermi level.", "definition": "The highest point of the lowest path that was found on which the guest can travel without end in at least one direction, counted from the defect's lowest form (a form is a relaxed local minimum), at a fixed charge and spin. As for diffusion in equilibrium, the path needn't pass through that form, though a guest that starts there has to get out of it first. The guest may take a host atom's site while that atom stays beside it (within 3.3 Å for the lowest form, unless the path has a lower one, and about 4.7 Å on the way, or 0.3 Å more in the larger cell). It leaves out the energy to form the defect, and any trapping at others.", "method": "Plane-wave PAW DFT in our DFT code, on the host's r²SCAN lattice, with the supercell fixed and all atoms free. Forms were relaxed from many starts and joined by climbing-image elastic bands, in r²SCAN at 420 eV, in 64 sites with 2×2×2 k-points. The search then went on from its low forms and hops in 216 sites with one mean-value k-point. In all it took 81 relaxations and 104 bands in r²SCAN. r²SCAN's barrier is from single points on the deciding structures, at 520 eV with 2×2×2 k-points. HSE06's adds to each of those the change from r²SCAN to HSE06 in the 64-site cell, where both relaxed the forms and the bands. HSE06 had no search of its own. The barrier has no spin polarisation. Single points at 420 eV, with the searches' k-points, then tested the lowest form and the highest saddle against r²SCAN's triplet and, if that lay under 2.5 eV above, against a start with opposite spins. Warnings about magnetism can come from those. A charged cell has a uniform background, and no correction, which would nearly cancel in a barrier. There is no zero-point, thermal, spin–orbit or added dispersion term.", "known_errors": "Against measured barriers of interstitials, r²SCAN missed 13 in covalent semiconductors, mostly silicon, by 0.11 eV on average (at worst 0.75 too low); 5 of H, Li and He in TiO₂, SnO₂ and In₂O₃ by 0.42 eV on average (at worst 1.15 too low); and 10 loosely measured ones, most in nitrides, by 0.43 eV on average (at worst 1.15 too low). HSE06 did about as well. None was of a halogen or in HfO₂, ZrO₂ or Al₂O₃, and a measured barrier can include trapping or be along a harder direction. The search can miss a lower form or path. A second one, with other random starts and twice the effort, moved 3 of 97 barriers by over 0.1 eV. VASP, on the same structures, came within 0.02 eV of 18 r²SCAN barriers of closed-shell defects in hosts with a gap, on average, and 0.11 at worst.", "doubts": ["Some of these results are doubtful; see the notes after them."], "migration_barrier_eV": {"r2SCAN": 1.92, "HSE06": null}, "r2SCAN_barrier_is_for_travel": "in all three dimensions, to within about 0.05 eV", "why_null": {"HSE06": "In HSE06, at the saddle, holes have spread into the host's valence band, so the defect doesn't hold this charge there."}, "directions": {"about": "These are r²SCAN's as relaxed, and those by extent count from form A. Directions and planes are in the conventional cell, and stand for their equivalents, which together may span more dimensions than one path does. All but the lowest had a lighter search, and so are upper bounds.", "r2SCAN_barriers_by_extent_of_travel_eV": {"in all three dimensions": 1.95}}, "path": {"about": "Structures and energies here are r²SCAN's as relaxed, before the final single points, and energies count from form A. A letter stands for all of a form's copies by symmetry, and a hop may be taken either way. Up to five of the lowest forms are listed, with those on the path. Other atoms than those named may lie well off their sites.", "forms": {"A": {"r2SCAN_energy_eV": 0.0, "is": "F between the sites. Nearest to the guest are 1 B at 1.46 Å and 1 As at 1.86 Å."}, "B": {"r2SCAN_energy_eV": 0.12, "is": "F between the sites, with a displaced B atom 1.5 Å from it, and a host atom on another element's site. Nearest to the guest are 2 B at 1.46 to 1.52 Å."}, "C": {"r2SCAN_energy_eV": 1.7, "is": "F between the sites. Nearest to the guest are 1 B at 1.42 Å."}, "D": {"r2SCAN_energy_eV": 1.76, "is": "F between the sites. Nearest to the guest are 4 As at 2.13 to 2.14 Å and 6 B at 2.45 to 2.46 Å."}, "E": {"r2SCAN_energy_eV": 1.9, "is": "F between the sites. Nearest to the guest are 4 B at 2.11 to 2.13 Å and 6 As at 2.43 to 2.46 Å."}}, "hops": [{"hop": 1, "between": ["C", "A"], "largest_moves": "F by 2.0 Å", "r2SCAN_energies_along_it_eV": [1.7, 1.95, 1.95, 2.04, 1.21, 0.26, 0.0, 0.0], "is_the_highest": true}, {"hop": 2, "between": ["A", "C"], "largest_moves": "F by 1.7 Å", "r2SCAN_energies_along_it_eV": [0.0, 0.01, 0.24, 1.19, 1.84, 1.7]}], "a_sequence_of_hops_that_repeats": [1, 2], "at_the_highest_saddle": "Nearest to the guest are 1 B at 1.51 Å."}, "r2SCAN_as_relaxed_by_sites_in_the_supercell_eV": {"64": 2.22, "216": 1.95, "64, for the larger cell's form and saddle": 2.22}, "structures": {"about": "The cells are the host's r²SCAN ones. The atoms are those within 4.5 Å of the guest, in Å from it, as r²SCAN relaxed them. The saddle needn't lie beside the lowest form.", "space_group": "F-43m (216)", "conventional_cell_ang": [[4.784, 0.0, 0.0], [0.0, 4.784, 0.0], [0.0, 0.0, 4.784]], "supercell_ang": [[0.0, -14.351, 0.0], [-14.351, 0.0, 0.0], [0.0, 0.0, -14.351]], "lowest_form": ["F 0.00 0.00 0.00", "B -1.14 0.70 0.57", "As 0.61 -1.17 -1.31", "As 0.22 1.79 1.65", "B 1.57 -2.10 0.22", "B 1.55 0.37 -2.23", "As -2.20 -0.75 1.55", "As -2.17 1.67 -0.90", "B 1.43 0.44 2.67", "As 2.64 -0.77 1.44", "B -0.95 -2.04 -2.18", "B 1.43 2.81 0.30", "As 2.64 1.58 -0.91", "B -0.92 -1.95 2.66", "As 0.27 -3.17 1.44", "B -0.92 2.80 -2.10", "As 0.27 1.59 -3.32", "B -3.32 -1.95 0.28", "B 3.86 0.41 0.27", "As -2.12 -3.18 -0.91", "B -3.32 0.42 -2.10", "As 0.26 -0.77 3.87", "As -2.12 -0.77 -3.32", "As 0.27 4.01 -0.91", "B -0.97 2.93 2.79", "B -3.37 0.45 2.73", "As 2.77 -3.27 -0.95", "B -3.35 2.85 0.30", "As 2.76 -0.81 -3.40", "B -0.92 -4.38 0.27"], "highest_saddle": ["F 0.00 0.00 0.00", "B -0.94 0.71 -0.94", "B 1.41 1.01 1.41", "B -1.09 -1.49 1.39", "B 1.39 -1.49 -1.09", "As 0.24 2.32 0.24", "As -2.38 -0.32 0.19", "As 0.19 -0.32 -2.38", "As 0.16 -0.24 2.58", "As 2.58 -0.24 0.16", "As 0.16 -2.65 0.16", "As -2.19 2.13 -2.19", "B -1.05 3.39 1.38", "B 1.38 3.39 -1.05", "B -3.48 0.94 1.37", "B 1.37 0.94 -3.48", "B -3.50 -1.50 -1.04", "B -1.04 -1.50 -3.50", "As -2.23 2.14 2.55", "As 2.55 2.14 -2.23", "B -1.04 0.95 3.76", "B 3.76 0.95 -1.04", "As -2.23 -2.65 -2.23", "B -1.04 -3.85 -1.04", "B 1.35 -1.44 3.76", "B 3.76 -1.44 1.35", "As 2.60 2.17 2.60", "B 1.35 -3.84 1.35", "As -2.25 -2.67 2.58", "As 2.58 -2.67 -2.25", "As 2.55 -2.64 2.55"]}, "notes_on_the_results": {"doubts": ["At the lowest form or the saddle a carrier is only weakly bound, and spreads over much of the supercell.", "The program warned of excitonic_instability at the lowest form or on the highest hop, so an electronic state may not be the lowest."]}, "warnings_in_any_run_including_those_set_aside": {"cutoff_below_recommended": "The cutoff of 420 eV is below the recommended 500 eV.", "barrier_in_doubt": "The path is highest at an end point, so it has no barrier, to the accuracy of force_tolerance.", "neb_end_point": "The first end point has a residual force of 0.106 eV/Å, so the barrier from this end point is underestimated.", "lost_moment": "An atom or the cell lost its initial magnetic moment.", "excitonic_instability": "This calculation may have missed a lower-energy state that has a band gap or unpaired electrons.", "gap_may_close": "The band gap may be spurious or overestimated because this calculation uses exact exchange with too few k-points."}, "run_times": ["a first look at one charge, with several r²SCAN relaxations side by side, in our DFT code (65 atoms): 241 s on 16 vCPUs (AMD EPYC).", "a stretch of the search, which is many r²SCAN relaxations and elastic bands, in our DFT code, 7 runs (65 to 217 atoms): 700 to 6,627 s each on 16 vCPUs (AMD EPYC).", "r²SCAN single point, in our DFT code, 2 runs (65 atoms): 31 s each on 16 vCPUs (AMD EPYC).", "r²SCAN single point, at the higher cutoff and on the finer mesh, in our DFT code, 5 runs (217 atoms): 189 to 243 s each on 16 vCPUs (AMD EPYC).", "relaxations in r²SCAN and then in HSE06, in our DFT code, 2 runs (65 atoms): 124 to 166 s each on 16 vCPUs (AMD EPYC).", "elastic bands in r²SCAN and then in HSE06, with their ends' relaxations, in our DFT code, 3 runs (65 atoms): 668 to 1,105 s each on 16 vCPUs (AMD EPYC).", "HSE06 single point, in our DFT code (65 atoms): 110 s on 16 vCPUs (AMD EPYC).", "r²SCAN single points that test a closed shell against spin-polarised states, in our DFT code (217 atoms): 527 s on 16 vCPUs (AMD EPYC).", "r²SCAN and HSE06 single points that test a closed shell against spin-polarised states, in our DFT code, 2 runs (65 atoms): 591 to 644 s each on 16 vCPUs (AMD EPYC)."]}